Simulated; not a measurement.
{"subject": "A step of wet etching: the Si–Si bond of SiH₂F–SiH₃, attacked in water by HO₂⁻, as an oxidant, with 3 further water molecules", "context": "The cluster is a free molecule that stands for one site of silicon, with no lattice to hold it. The etchant is met in the SC-1 clean. Clusters and etchants are crossed systematically, so this needn't be a workable etch, and one step's rate isn't a film's etch rate.", "cluster_smiles": "F[SiH2:1][SiH3:2]", "etchant_smiles": "[O-:3][OH:4]", "numbered_atoms": "1 is the centre, 2 leaves it, and 3 or an atom like it attacks, and parts from 4. Protons on N, O, S and halogens are free to move, so the names are of the starting forms.", "total_charge": -1, "method": {"search": "A learned potential (OrbMol-v2), with a correction for the solvent that we fitted to DFT, searched at random for the complexes, intermediates and saddles, with protons passing directly or by way of the other molecules. It kept only paths on which the named etchant breaks the named bond, though a water may bind the centre too, and which leave the cluster's other bonds whole. So an attack by another of the molecules, on another bond or on a capping group may be faster. Most of that search ran on a quicker network that we taught to copy the potential, which then refined the lowest. All structures are closed shells, so no path by way of radicals, or of the solid's own electrons and holes, was searched.", "structures_and_vibrations": "B3LYP-D4 in PySCF, in a C-PCM continuum of water with SMD's radii (but at least 2 Å for metals), then converged the lowest candidates, followed each saddle downhill to both its ends by relaxations in short steps, and gave the vibrations, by differences of its forces. Its basis is def2-SVP on H to F, and def2-TZVP on heavier atoms without the main groups' f functions, with diffuse functions on N, chalcogens and halogens. Every structure, vibration and energy here is from DFT or beyond. ", "energies": "Final energies are single points by PySCF, in the def2-TZVPD basis with density fitting, in SMD's continuum of water at 25 °C, with SMD18's radii for Br and I and at least 2 Å for each metal. Elements past Kr have def2's scalar-relativistic core potentials, and there is no other relativity, no spin–orbit coupling and no counterpoise correction. The second continuum is C-PCM, with 1.2 times the van der Waals radii (1.32 Å for H, and at least 2.4 Å for metals) and no surface tensions. The values in a vacuum are on the same structures. There most ions with two or more negative charges don't bind their last electrons, which only the basis holds in. CCSD(T) is a composite estimate of its basis limit in a vacuum, with ωB97M-V's solvation energy added: Hartree–Fock in quadruple zeta, MP2's correlation extrapolated from triple and quadruple zeta (both by PySCF), and Psi4's DLPNO-CCSD(T) less its local MP2 in triple zeta, with its normal cut-offs, but for a tight one on pairs and looser ones on triples. The bases are jun-cc-pV(n+d)Z for H, B to F and Al to Cl, cc-pwCVnZ for the d block, and aug-cc-pwCVnZ less its highest diffuse shell for the heavier p block, with core potentials from Cu on. The d block's outer cores and the heavier p block's d shells are correlated, and other cores are frozen. On 14 small reactions of ours, the local approximation was 0.014 eV (0.6% of their mean size) from canonical CCSD(T) on average, and at most 0.04 eV (3%), and bound every complex a little too weakly.", "charges_and_bond_orders": "Charges, Wiberg's bond orders (both in intrinsic atomic orbitals) and frontier levels are ωB97M-V's in SMD. Atoms are numbered by their lines in that point's own structure, and angles are in degrees.", "free_energies": "A free energy adds to each method's energy the zero-point and thermal terms of a rigid rotor and harmonic oscillator, with Grimme's free-rotor entropy for soft modes, at 1 mol/L. Each state is the lowest arrangement that was found for it, with no symmetry number or entropy of conformers, so values are for one bond. Changes of conformer and of hydrogen bonds, the moves of protons away from an intermediate's centre or within the reactants' and products' complexes, and a metal's uptake of water are all taken to be fast.", "barriers_and_rates": "The barrier is the largest rise in free energy along the path, from the separate reactants, their complex, or any intermediate that is reached before that rise's top. B3LYP-D4, with estimated thermal terms, judges which minima off the path are so reached. But where such a minimum seemed deep enough to raise the barrier, and its way in lay within about 30 kJ/mol of that top, ωB97M-V at 25 °C settles it for all methods. Every method's barrier is along the path that is lowest by ωB97M-V, which needn't be its own lowest. Rates are Eyring's, with no tunnelling or recrossing. The continuum is that of pure water at 25 °C at every temperature, which is a rough stand-in for a hot or concentrated bath, and its own entropy is counted in the energy. Bringing molecules together costs a gas's entropy here, so a barrier from the separate reactants probably grows too fast with temperature, by roughly 15 kJ/mol in 100 K, and these rates give no reliable activation energy."}, "known_errors": "These calculations missed their check against measurements, in every method. On 31 measured rates of molecules in water, ωB97M-V's barriers are 13 kJ/mol (17%) off on average, which is over a hundredfold in rate. It orders 49 of 53 clearly different pairs of molecules' rates rightly, but its differences are about as far off as the measured ones are large. Against 19 etch rates of Si, Ge and their compounds, each taken as one site's barrier, it's 27 kJ/mol (30%) off, and orders only 16 of 21 clear pairs rightly, so it doesn't predict selectivities. Its 22 activation energies are 30 kJ/mol (51%) too low on average. No molecule tested an oxidation, fluoride's attack on Si, or any bond of Si or Ge but Si–O, and nothing tested HfO₂, ZrO₂, a low-k film or any III–V compound but AlN. For Si–Si and Si–H bonds, ωB97M-V's barriers are 4 kJ/mol (5%) off on average against five etch rates of silicon, in baths with no oxidant. In our oxidations by peroxides, ωB97M-V is on average 14 kJ/mol (about 12% of the barrier) above CCSD(T) at 100 highest saddles whose O–O is over 1.7 Å, by up to 49, but on average level with it at 292 shorter ones. So a barrier with a long O–O is probably too high, and its choice between two mechanisms with unlike O–O lengths is unreliable. The products' complex is the lowest oxidised form that was found, which may lie further steps beyond the last saddle. In our own tests, three new searches in place of the one, with an earlier and less thorough way of following them up, moved 102 barriers by 4 kJ/mol (6%) on average, 13 of them by over 10, and by at most 26. Converging and vibrating the structures again in a triple-zeta basis on every atom moved 21 smaller cases' barriers by 1.2 kJ/mol (1.4%) on average, and by at most 4. The forces leave out the grid's response. Adding it, on a finer grid, moved 34 structures' free energies by 0.3 kJ/mol on average (0.4% of a typical barrier), and by at most 3.", "separate_reactants": {"about": "The zero of every level is the cluster alone at 1 mol/L, and the etchant together with its waters at 1 mol/L, each in the continuum. The etchant's waters are arranged as in a further search, for forms with fewer hydrogen bonds, whose softer vibrations lower the free energy. ", "cluster": {"centre": "Si2", "centre's_charge": 0.93, "centre's_neighbours": [{"atoms": "Si2–Si3", "group": "SiH₃, which leaves", "length_ang": 2.348, "bond_order": 0.98, "charge": 0.37}, {"atoms": "Si2–F1", "group": "F", "length_ang": 1.64, "bond_order": 0.6, "charge": -0.6, "hydrogen_bonds_accepted": 0, "angle_from_the_leaving_atom": 109}, {"atoms": "Si2–H4", "group": "H", "length_ang": 1.483, "bond_order": 0.92, "charge": -0.16, "angle_from_the_leaving_atom": 113}, {"atoms": "Si2–H5", "group": "H", "length_ang": 1.483, "bond_order": 0.92, "charge": -0.16, "angle_from_the_leaving_atom": 113}], "highest_filled_eV": -10.294, "lowest_empty_eV": 0.876}, "etchant_with_its_waters": {"molecules": "HO₂⁻ + 3 H₂O", "highest_filled_eV": -8.871, "imaginary_modes_counted_as_real_per_cm": ["54i"]}}, "mechanism": "oxidation in several steps", "lowest_path_found": [{"point": "held point 1", "what": "No lower saddle was found for this part, in which Si2–O5 forms. In its place this is the structure relaxed with Si2–O4 held apart, from which DFT falls to this part's other end when it's let go. But that descent doesn't close the held bond, and stops with those atoms still 3.14 Å apart.", "force_left_on_that_bond_eV_per_ang": 0.11, "free_energy_at_25_C_kJ_per_mol": {"ωB97M-V": 25.7, "PBE0-D3(BJ)": 28.1, "r²SCAN-D4": 26.5, "LC-ωPBE-D3(BJ)": 28.2, "CCSD(T)": 30.2, "ωB97M-V in C-PCM": 26.0}, "energy_without_thermal_terms_by_ωB97M-V_kJ_per_mol": -30.8, "centre": "Si2", "centre's_charge": 0.9, "centre's_neighbours": [{"atoms": "Si2–Si3", "group": "SiH₃, which leaves", "length_ang": 2.346, "bond_order": 0.98, "charge": 0.36}, {"atoms": "Si2–F1", "group": "F", "length_ang": 1.66, "bond_order": 0.56, "charge": -0.62, "hydrogen_bonds_accepted": 0, "angle_from_the_leaving_atom": 106}, {"atoms": "Si2–O4", "group": "O(O)", "length_ang": 3.766, "bond_order": 0, "charge": -0.55, "hydrogen_bonds_accepted": 3, "angle_from_the_leaving_atom": 71}, {"atoms": "Si2–H9", "group": "H", "length_ang": 1.478, "bond_order": 0.92, "charge": -0.16, "angle_from_the_leaving_atom": 116}, {"atoms": "Si2–H10", "group": "H", "length_ang": 1.48, "bond_order": 0.92, "charge": -0.17, "angle_from_the_leaving_atom": 115}]}, {"point": "intermediate 1", "what": "an adduct", "molecules": "Si₂H₆O₂F⁻ + 3 H₂O", "free_energy_at_25_C_kJ_per_mol": {"ωB97M-V": 22.0, "PBE0-D3(BJ)": 25.6, "r²SCAN-D4": 20.7, "LC-ωPBE-D3(BJ)": 26.8, "CCSD(T)": 30.6, "ωB97M-V in C-PCM": 17.5}, "energy_without_thermal_terms_by_ωB97M-V_kJ_per_mol": -48.2, "centre": "Si2", "centre's_charge": 0.91, "centre's_neighbours": [{"atoms": "Si2–Si3", "group": "SiH₃, which leaves", "length_ang": 2.355, "bond_order": 0.96, "charge": 0.33}, {"atoms": "Si2–F1", "group": "F", "length_ang": 1.718, "bond_order": 0.47, "charge": -0.67, "hydrogen_bonds_accepted": 0, "angle_from_the_leaving_atom": 96}, {"atoms": "Si2–O5", "group": "OH(O)", "length_ang": 2.059, "bond_order": 0.31, "charge": -0.42, "hydrogen_bonds_accepted": 0, "angle_from_the_leaving_atom": 89}, {"atoms": "Si2–H9", "group": "H", "length_ang": 1.48, "bond_order": 0.91, "charge": -0.18, "angle_from_the_leaving_atom": 119}, {"atoms": "Si2–H10", "group": "H", "length_ang": 1.487, "bond_order": 0.89, "charge": -0.19, "angle_from_the_leaving_atom": 120}]}, {"point": "saddle 1", "what": "Between the two ends of its descents, Si2–O4 forms and Si2–O5 breaks.", "unstable_mode_per_cm": "67i", "that_mode_mostly_changes": ["Si2–O5"], "free_energy_at_25_C_kJ_per_mol": {"ωB97M-V": 29.4, "PBE0-D3(BJ)": 32.9, "r²SCAN-D4": 29.1, "LC-ωPBE-D3(BJ)": 37.4, "CCSD(T)": 34.7, "ωB97M-V in C-PCM": 21.4}, "energy_without_thermal_terms_by_ωB97M-V_kJ_per_mol": -39.3, "centre": "Si2", "centre's_charge": 0.86, "centre's_neighbours": [{"atoms": "Si2–Si3", "group": "SiH₃(O), which leaves", "length_ang": 2.346, "bond_order": 0.95, "charge": 0.46}, {"atoms": "Si2–F1", "group": "F", "length_ang": 1.654, "bond_order": 0.58, "charge": -0.61, "hydrogen_bonds_accepted": 0, "angle_from_the_leaving_atom": 111}, {"atoms": "Si2–O4", "group": "O(O)(Si)", "length_ang": 2.958, "bond_order": 0.04, "charge": -0.52, "hydrogen_bonds_accepted": 2, "angle_from_the_leaving_atom": 44}, {"atoms": "Si2–O5", "group": "OH(O)", "length_ang": 3.237, "bond_order": 0, "charge": -0.47, "hydrogen_bonds_accepted": 0, "angle_from_the_leaving_atom": 61}, {"atoms": "Si2–H9", "group": "H", "length_ang": 1.487, "bond_order": 0.92, "charge": -0.17, "angle_from_the_leaving_atom": 114}, {"atoms": "Si2–H10", "group": "H", "length_ang": 1.487, "bond_order": 0.92, "charge": -0.17, "angle_from_the_leaving_atom": 115}]}, {"point": "intermediate 2", "what": "an adduct", "molecules": "Si₂H₆O₂F⁻ + 3 H₂O", "free_energy_at_25_C_kJ_per_mol": {"ωB97M-V": -21.6, "PBE0-D3(BJ)": -18.1, "r²SCAN-D4": -21.1, "LC-ωPBE-D3(BJ)": -15.9, "CCSD(T)": -14.0, "ωB97M-V in C-PCM": -30.8}, "energy_without_thermal_terms_by_ωB97M-V_kJ_per_mol": -93.0, "centre": "Si2", "centre's_charge": 0.94, "centre's_neighbours": [{"atoms": "Si2–Si3", "group": "SiH₃, which leaves", "length_ang": 2.361, "bond_order": 0.94, "charge": 0.3}, {"atoms": "Si2–F1", "group": "F", "length_ang": 1.772, "bond_order": 0.41, "charge": -0.69, "hydrogen_bonds_accepted": 0, "angle_from_the_leaving_atom": 91}, {"atoms": "Si2–O4", "group": "O(O)", "length_ang": 1.853, "bond_order": 0.47, "charge": -0.55, "hydrogen_bonds_accepted": 1, "angle_from_the_leaving_atom": 94}, {"atoms": "Si2–H9", "group": "H", "length_ang": 1.492, "bond_order": 0.89, "charge": -0.22, "angle_from_the_leaving_atom": 117}, {"atoms": "Si2–H10", "group": "H", "length_ang": 1.496, "bond_order": 0.87, "charge": -0.21, "angle_from_the_leaving_atom": 122}], "imaginary_modes_counted_as_real_per_cm": ["16i"]}, {"point": "saddle 2", "what": "Between the two ends of its descents, Si3–O4 forms, Si2–Si3 breaks and O4–O5 breaks.", "unstable_mode_per_cm": "400i", "that_mode_mostly_changes": ["O4–O5", "Si3–O4"], "free_energy_at_25_C_kJ_per_mol": {"ωB97M-V": 12.3, "PBE0-D3(BJ)": 5.3, "r²SCAN-D4": -23.5, "LC-ωPBE-D3(BJ)": 36.3, "CCSD(T)": 5.0, "ωB97M-V in C-PCM": 2.8}, "energy_without_thermal_terms_by_ωB97M-V_kJ_per_mol": -54.5, "centre": "Si2", "centre's_charge": 1.08, "centre's_neighbours": [{"atoms": "Si2–Si3", "group": "SiH₃, which leaves", "length_ang": 2.471, "bond_order": 0.7, "charge": 0.27}, {"atoms": "Si2–F1", "group": "F", "length_ang": 1.726, "bond_order": 0.45, "charge": -0.64, "hydrogen_bonds_accepted": 1, "angle_from_the_leaving_atom": 167}, {"atoms": "Si2–O4", "group": "O(O)", "length_ang": 1.714, "bond_order": 0.65, "charge": -0.58, "hydrogen_bonds_accepted": 1, "angle_from_the_leaving_atom": 75}, {"atoms": "Si2–H9", "group": "H", "length_ang": 1.493, "bond_order": 0.85, "charge": -0.22, "angle_from_the_leaving_atom": 93}, {"atoms": "Si2–H10", "group": "H", "length_ang": 1.492, "bond_order": 0.85, "charge": -0.22, "angle_from_the_leaving_atom": 93}], "other_changing_bonds": [{"atoms": "Si3–O4", "length_ang": 2.611, "bond_order": 0.13}, {"atoms": "O4–O5", "length_ang": 1.618, "bond_order": 0.81}]}, {"point": "the products' complex", "molecules": "Si₂H₆O₂F⁻ + 3 H₂O", "free_energy_at_25_C_kJ_per_mol": {"ωB97M-V": -549.2, "PBE0-D3(BJ)": -520.4, "r²SCAN-D4": -534.6, "LC-ωPBE-D3(BJ)": -535.3, "CCSD(T)": -553.5, "ωB97M-V in C-PCM": -558.7}, "energy_without_thermal_terms_by_ωB97M-V_kJ_per_mol": -630.7, "centre": "Si2", "centre's_charge": 1.41, "centre's_neighbours": [{"atoms": "Si2–Si3", "group": "SiH₃(O), which leaves", "length_ang": 3.123, "bond_order": 0, "charge": 1.0}, {"atoms": "Si2–F1", "group": "F", "length_ang": 1.77, "bond_order": 0.44, "charge": -0.69, "hydrogen_bonds_accepted": 0}, {"atoms": "Si2–O4", "group": "O(Si)", "length_ang": 1.794, "bond_order": 0.51, "charge": -1.02, "hydrogen_bonds_accepted": 1}, {"atoms": "Si2–O5", "group": "OH", "length_ang": 1.701, "bond_order": 0.66, "charge": -0.88, "hydrogen_bonds_accepted": 1}, {"atoms": "Si2–H9", "group": "H", "length_ang": 1.486, "bond_order": 0.84, "charge": -0.25}, {"atoms": "Si2–H10", "group": "H", "length_ang": 1.492, "bond_order": 0.83, "charge": -0.26}]}], "barrier": {"at_25_C_kJ_per_mol": {"ωB97M-V": 33.8, "PBE0-D3(BJ)": 32.9, "r²SCAN-D4": 29.1, "LC-ωPBE-D3(BJ)": 52.2, "CCSD(T)": 34.7, "ωB97M-V in C-PCM": 33.6}, "range_over_the_methods_kJ_per_mol": 23.1, "that_range_as_percent_of_ωB97M-V's_barrier": 68, "by_ωB97M-V_it_runs": "from intermediate 2 to saddle 2", "its_parts_by_ωB97M-V_kJ_per_mol": {"energy_in_a_vacuum": 26.2, "the_continuum": 12.3, "zero_point_energy": -5.2, "thermal_enthalpy": -0.5, "minus_T_times_entropy": 1.1}, "the_same_rise_by_the_structures'_B3LYP-D4_kJ_per_mol": 23.0}, "rates": [{"celsius": 25, "barrier_by_ωB97M-V_kJ_per_mol": 33.8, "log10_of_the_rate_per_second_with_1_mol_per_L_of_etchant": {"ωB97M-V": 6.9, "PBE0-D3(BJ)": 7.0, "r²SCAN-D4": 7.7, "LC-ωPBE-D3(BJ)": 3.6, "CCSD(T)": 6.7, "ωB97M-V in C-PCM": 6.9}}, {"celsius": 80, "barrier_by_ωB97M-V_kJ_per_mol": 40.0, "log10_of_the_rate_per_second_with_1_mol_per_L_of_etchant": {"ωB97M-V": 6.9, "PBE0-D3(BJ)": 6.4, "r²SCAN-D4": 7.0, "LC-ωPBE-D3(BJ)": 5.1, "CCSD(T)": 6.2, "ωB97M-V in C-PCM": 7.6}}], "no_reactants'_complex": "By ωB97M-V at 25 °C, the lowest that was found lies above both the separate reactants and a saddle or held point that leads on from it, so it's left out, and the path starts from the separate reactants.", "another_path": {"mechanism": "oxidation in several steps", "points": ["held point 1", "intermediate 1", {"point": "held point 2", "what": "No lower saddle was found for this part, in which Si3–O4 forms and Si2–O5 breaks. In its place this is the structure relaxed with Si2–O5 held apart, from which DFT falls to the bonded side when it's let go.", "force_left_on_that_bond_eV_per_ang": 0.11, "free_energy_at_25_C_kJ_per_mol": {"ωB97M-V": 28.0, "PBE0-D3(BJ)": 31.8, "r²SCAN-D4": 26.7, "LC-ωPBE-D3(BJ)": 36.5, "CCSD(T)": 33.7, "ωB97M-V in C-PCM": 21.7}, "energy_without_thermal_terms_by_ωB97M-V_kJ_per_mol": -41.2, "centre": "Si2", "centre's_charge": 0.85, "centre's_neighbours": [{"atoms": "Si2–Si3", "group": "SiH₃(O), which leaves", "length_ang": 2.354, "bond_order": 0.94, "charge": 0.48}, {"atoms": "Si2–F1", "group": "F", "length_ang": 1.655, "bond_order": 0.58, "charge": -0.61, "hydrogen_bonds_accepted": 0, "angle_from_the_leaving_atom": 109}, {"atoms": "Si2–O5", "group": "OH(O)", "length_ang": 3.366, "bond_order": 0, "charge": -0.49, "hydrogen_bonds_accepted": 0, "angle_from_the_leaving_atom": 57}, {"atoms": "Si2–H9", "group": "H", "length_ang": 1.489, "bond_order": 0.91, "charge": -0.18, "angle_from_the_leaving_atom": 117}, {"atoms": "Si2–H10", "group": "H", "length_ang": 1.491, "bond_order": 0.92, "charge": -0.17, "angle_from_the_leaving_atom": 114}], "other_imaginary_modes_counted_as_real_per_cm": ["30i"]}, {"point": "intermediate 3", "what": "an intermediate with the bond whole", "molecules": "Si₂H₆O₂F⁻ + 3 H₂O", "free_energy_at_25_C_kJ_per_mol": {"ωB97M-V": 18.0, "PBE0-D3(BJ)": 20.4, "r²SCAN-D4": 13.4, "LC-ωPBE-D3(BJ)": 28.2, "CCSD(T)": 24.7, "ωB97M-V in C-PCM": 12.7}, "energy_without_thermal_terms_by_ωB97M-V_kJ_per_mol": -51.2, "centre": "Si2", "centre's_charge": 0.78, "centre's_neighbours": [{"atoms": "Si2–Si3", "group": "SiH₃(O), which leaves", "length_ang": 2.32, "bond_order": 0.93, "charge": 0.54}, {"atoms": "Si2–F1", "group": "F", "length_ang": 1.659, "bond_order": 0.55, "charge": -0.62, "hydrogen_bonds_accepted": 0, "angle_from_the_leaving_atom": 123}, {"atoms": "Si2–H9", "group": "H", "length_ang": 1.49, "bond_order": 0.92, "charge": -0.17, "angle_from_the_leaving_atom": 108}, {"atoms": "Si2–H10", "group": "H", "length_ang": 1.49, "bond_order": 0.92, "charge": -0.17, "angle_from_the_leaving_atom": 109}]}, {"point": "saddle 3", "what": "Between the two ends of its descents, Si2–O4 forms and Si3–O4 breaks.", "unstable_mode_per_cm": "60i", "that_mode_mostly_changes": ["Si3–O4", "Si2–O4"], "free_energy_at_25_C_kJ_per_mol": {"ωB97M-V": 30.0, "PBE0-D3(BJ)": 33.2, "r²SCAN-D4": 29.6, "LC-ωPBE-D3(BJ)": 37.7, "CCSD(T)": 35.3, "ωB97M-V in C-PCM": 21.9}, "energy_without_thermal_terms_by_ωB97M-V_kJ_per_mol": -39.7, "centre": "Si2", "centre's_charge": 0.86, "centre's_neighbours": [{"atoms": "Si2–Si3", "group": "SiH₃(O), which leaves", "length_ang": 2.346, "bond_order": 0.95, "charge": 0.47}, {"atoms": "Si2–F1", "group": "F", "length_ang": 1.655, "bond_order": 0.58, "charge": -0.61, "hydrogen_bonds_accepted": 0, "angle_from_the_leaving_atom": 111}, {"atoms": "Si2–O4", "group": "O(O)(Si)", "length_ang": 2.967, "bond_order": 0.04, "charge": -0.52, "hydrogen_bonds_accepted": 2, "angle_from_the_leaving_atom": 43}, {"atoms": "Si2–H9", "group": "H", "length_ang": 1.487, "bond_order": 0.92, "charge": -0.17, "angle_from_the_leaving_atom": 114}, {"atoms": "Si2–H10", "group": "H", "length_ang": 1.487, "bond_order": 0.92, "charge": -0.17, "angle_from_the_leaving_atom": 116}], "other_changing_bonds": [{"atoms": "Si3–O4", "length_ang": 2.04, "bond_order": 0.27}]}, "intermediate 2", "saddle 2", "the products' complex"], "barrier_at_25_C_kJ_per_mol": {"ωB97M-V": 33.8, "PBE0-D3(BJ)": 33.2, "r²SCAN-D4": 29.6, "LC-ωPBE-D3(BJ)": 52.2, "CCSD(T)": 35.3, "ωB97M-V in C-PCM": 33.6}}, "net_reaction": {"about": "That bond's reaction with the neutral reagent, between separate molecules in the continuum with no explicit water, each at 1 mol/L but for water, which is pure. The path's own products may differ from these, as by taking up water. Against eight measured equilibria, ωB97M-V's net reactions are 28 kJ/mol (109%) too favourable for the four in which HF replaces a borate's OH, and 6 (47%) off on average for the rest.", "smiles": "F[SiH2][SiH3] + OO >> F[SiH2]O[SiH3] + O", "free_energy_at_25_C_kJ_per_mol": {"ωB97M-V": -535.8, "PBE0-D3(BJ)": -509.3, "r²SCAN-D4": -524.1, "LC-ωPBE-D3(BJ)": -523.8, "CCSD(T)": -546.3, "ωB97M-V in C-PCM": -538.2}, "energy_without_thermal_terms_by_ωB97M-V_kJ_per_mol": -553.5}, "other_saddles_or_held_points": {"about": "These are the structures' own B3LYP-D4 energies, with no thermal terms, above the separate reactants. None is on the paths above.", "list": [{"between": ["the reactants' complex", "intermediate 2"], "is_a_saddle": false, "energy_kJ_per_mol": -18.2, "changing_bonds_ang": ["Si–O 3.37"]}]}, "starts_in_the_search": 8096, "series": ["Si–SiH₃, with H or F on the centre, in which what changes is the number of F groups on the centre", "SiH₂F–SiH₃ with each etchant"], "structures_ang": {"the separate cluster": ["F 0.768 0.328 -2.106", "Si 0.997 -0.154 -0.556", "Si -1.007 0.138 0.632", "H 2.106 0.674 -0.023", "H 1.417 -1.574 -0.622", "H -2.090 -0.667 0.011", "H -0.794 -0.316 2.031", "H -1.397 1.571 0.634"], "held point 1": ["F -1.867 3.589 0.834", "Si -0.951 2.327 0.268", "Si -2.319 0.426 0.410", "O 1.152 -0.747 -0.294", "O 0.606 0.503 -0.818", "O -0.355 -2.703 -1.219", "O 1.185 -0.555 2.341", "O 3.688 -0.668 -0.981", "H 0.224 2.334 1.165", "H -0.619 2.753 -1.110", "H -2.571 -0.128 -0.945", "H -3.631 0.777 1.019", "H -1.687 -0.623 1.248", "H 0.281 0.252 -1.700", "H 0.195 -1.949 -0.840", "H -1.168 -2.705 -0.694", "H 0.265 -0.640 2.629", "H 1.141 -0.607 1.337", "H 2.709 -0.707 -0.737", "H 3.722 -0.931 -1.912"], "intermediate 1": ["F 1.372 0.284 -3.621", "Si 0.753 0.514 -2.035", "Si 0.515 -1.775 -1.532", "O 0.722 0.245 0.877", "O 0.003 0.963 -0.170", "O -1.089 -1.039 2.271", "O 1.435 2.159 2.522", "O -2.523 0.245 0.343", "H 1.940 1.239 -1.529", "H -0.431 1.307 -2.459", "H 0.284 -2.538 -2.794", "H -0.628 -2.075 -0.632", "H 1.747 -2.350 -0.923", "H -0.963 0.718 -0.045", "H -1.145 -0.605 3.135", "H -0.352 -0.553 1.773", "H 1.180 1.427 1.872", "H 2.256 2.530 2.166", "H -2.858 -0.382 -0.317", "H -2.217 -0.315 1.100"], "saddle 1": ["F 2.304 0.288 -3.652", "Si 1.198 0.631 -2.470", "Si 0.356 -1.339 -1.517", "O -0.412 -0.082 -0.094", "O -1.446 0.802 -0.611", "O -1.669 -1.235 1.968", "O 1.098 1.471 1.497", "O -0.561 0.742 3.650", "H 1.940 1.497 -1.516", "H 0.193 1.483 -3.160", "H 0.981 -2.327 -2.521", "H -1.072 -1.674 -1.807", "H 1.015 -1.883 -0.290", "H -2.123 0.178 -0.933", "H -1.279 -2.109 2.116", "H -1.181 -0.865 1.178", "H 1.045 2.381 1.171", "H 0.564 0.932 0.850", "H -1.007 0.010 3.169", "H 0.057 1.099 2.973"], "intermediate 2": ["F 2.566 -2.088 -0.901", "Si 1.331 -0.817 -0.854", "Si 0.737 -1.281 -3.091", "O 0.180 0.629 -0.722", "O -1.201 0.238 -0.943", "O -1.098 1.176 3.209", "O 0.322 2.409 1.259", "O -2.048 -0.703 1.469", "H 0.595 -1.549 0.218", "H 2.370 0.203 -0.511", "H -0.074 -2.532 -3.201", "H 1.944 -1.517 -3.940", "H -0.048 -0.210 -3.769", "H -1.486 -0.110 -0.055", "H -1.788 1.789 3.504", "H -0.562 1.686 2.546", "H 0.288 1.742 0.515", "H 1.264 2.510 1.463", "H -1.730 -0.056 2.150", "H -1.562 -1.520 1.656"], "saddle 2": ["F -1.398 -2.144 1.882", "Si -1.789 -0.577 1.272", "Si -1.991 1.535 0.005", "O -0.699 -0.734 -0.042", "O 0.210 -2.067 -0.156", "O 0.425 0.279 -2.469", "O 2.449 -0.783 0.731", "O 2.701 1.218 -1.121", "H -3.246 -0.886 1.166", "H -1.408 0.120 2.535", "H -0.767 2.387 -0.069", "H -3.000 2.350 0.763", "H -2.524 1.446 -1.387", "H -0.169 -2.575 0.589", "H -0.053 -0.091 -1.702", "H 1.236 0.660 -2.064", "H 3.195 -1.401 0.727", "H 1.671 -1.313 0.419", "H 2.502 2.051 -0.668", "H 2.656 0.526 -0.413"], "the products' complex": ["F 2.309 -2.828 -0.475", "Si 1.636 -1.198 -0.327", "Si 1.027 1.566 0.994", "O 0.949 0.455 -0.202", "O 0.217 -1.847 0.350", "O -1.997 -0.709 1.398", "O -0.675 1.108 -2.253", "O -2.939 1.021 -0.587", "H 1.722 -1.056 -1.804", "H 2.760 -0.850 0.590", "H 2.405 2.110 1.146", "H 0.622 1.003 2.311", "H 0.115 2.689 0.661", "H 0.246 -2.810 0.442", "H -1.733 -0.262 2.216", "H -1.162 -1.105 1.039", "H -0.042 0.848 -1.533", "H -0.657 0.369 -2.879", "H -2.616 0.432 0.132", "H -2.187 1.062 -1.218"], "held point 2": ["F -2.106 1.797 -3.154", "Si -1.179 1.807 -1.783", "Si -1.430 -0.247 -0.661", "O 0.440 -0.167 -0.017", "O 0.699 0.954 0.877", "O 0.258 -0.363 3.291", "O 2.402 -0.035 -1.858", "O 1.018 -2.311 1.494", "H 0.185 2.145 -2.276", "H -1.679 2.984 -1.017", "H -1.851 -0.183 0.771", "H -2.873 -0.432 -1.213", "H -0.892 -1.503 -1.278", "H 0.480 0.576 1.765", "H -0.683 -0.472 3.497", "H 0.512 -1.189 2.813", "H 1.667 -0.071 -1.187", "H 2.191 0.738 -2.401", "H 0.865 -1.566 0.849", "H 1.975 -2.464 1.488"], "intermediate 3": ["F -2.610 -0.446 0.862", "Si -1.428 -1.571 1.159", "Si 0.836 -1.141 0.882", "O 0.503 0.615 0.317", "O 1.728 1.354 0.015", "O 1.700 0.998 -2.726", "O -0.949 0.863 -1.974", "O -0.856 2.242 2.035", "H -1.798 -2.725 0.294", "H -1.662 -1.984 2.571", "H 1.695 -0.687 2.016", "H 1.558 -1.476 -0.381", "H 0.792 -2.660 1.382", "H 1.816 1.220 -0.964", "H 2.041 0.124 -2.973", "H 0.721 0.885 -2.675", "H -0.520 0.752 -1.086", "H -1.421 0.032 -2.130", "H -1.778 1.957 1.961", "H -0.366 1.647 1.413"], "saddle 3": ["F -0.444 -0.458 4.244", "Si 0.303 -0.126 2.806", "Si -0.547 -1.492 1.098", "O 0.454 -0.232 -0.156", "O 1.897 -0.279 0.024", "O 0.071 -0.769 -2.753", "O -0.110 2.380 -0.415", "O -0.646 1.932 -3.143", "H 0.062 1.327 2.594", "H 1.748 -0.301 3.111", "H 0.361 -2.552 0.564", "H -1.679 -0.987 0.261", "H -1.388 -2.419 2.000", "H 2.119 -1.194 -0.229", "H 0.197 -0.614 -1.774", "H -0.675 -1.384 -2.812", "H 0.090 1.416 -0.252", "H -0.863 2.578 0.161", "H -0.435 0.973 -3.124", "H -0.516 2.201 -2.206"]}, "run_times": ["search by a learned potential (OrbMol-v2) plus a model of solvation, 2 runs (12 to 20 atoms): 329 to 1,009 s each on 16 vCPUs (AMD EPYC, Intel Xeon).", "convergence of saddles, with the descents to their ends, by B3LYP-D4 in C-PCM water, in PySCF, 6 runs (20 atoms): 292 to 841 s each on 8 vCPUs (AMD EPYC, Intel Xeon).", "relaxation of the lowest candidates by B3LYP-D4 in C-PCM water, in PySCF, 5 runs (20 atoms): 218 to 308 s each on 8 vCPUs (AMD EPYC, Intel Xeon).", "vibrations by B3LYP-D4 in C-PCM water, in PySCF, 10 runs (20 atoms): 250 to 354 s each on 16 vCPUs (AMD EPYC, Intel Xeon).", "search by a learned potential (OrbMol-v2) plus a model of solvation, 4 runs (3 to 9 atoms): 10 to 202 s each on 4 vCPUs (AMD EPYC).", "relaxation of the lowest candidates by B3LYP-D4 in C-PCM water, in PySCF, 5 runs (3 to 12 atoms): 17 to 205 s each on 4 vCPUs (AMD EPYC).", "vibrations by B3LYP-D4 in C-PCM water, in PySCF, 5 runs (3 to 12 atoms): 7 to 170 s each on 4 vCPUs (AMD EPYC).", "def2-TZVPD single points in PySCF, in four functionals in SMD water, and in ωB97M-V also in C-PCM and a vacuum, 15 runs (3 to 20 atoms): 18 to 441 s each on 4 vCPUs (AMD EPYC, Intel Xeon)."]}